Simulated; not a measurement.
{"material": "amorphous SiO₂/largely crystalline HfO₂ with an oxide layer of Be, at 10.9×10¹⁴ cations/cm²", "family": "thinner and thicker dipole layers between amorphous silica and largely crystalline hafnia", "design": {"dopant": "Be", "codopant": null, "share": 50, "cations": 12}, "added_cations_1e14_per_cm2": {"Be": 10.88}, "method": "Learned potentials made this structure. NEP89 quenched the two films, and PET-MAD relaxed them, and then, with every mass set to 25 u, melted the middle of the stack at 5000 K, held it at 3200 K for 4.5 ps, cooled it to 1400 K in 9 ps and then to 100 K, and relaxed it. r²SCAN at 500 eV (PAW, Γ point, dipole correction) then relaxed it for up to 12 steps, towards 0.12 eV/Å. Atoms tagged 0 stayed where the potentials put them, and those tagged 2 moved as one body. The undoped stacks' and crystalline oxides' values were calculated beforehand in the DFT code, with the same PAW files. A threshold shift is the vacuum step of a blank, which is the same stack with a layer of HfO₂, less this stack's. The blank's layer has as many cations as this one. What HSE06 adds to the blank is taken from a blank with eight. No cell was tested for whether bonds still join the silica to the hafnia.", "check_against_measurements": "At this dose the method failed its check. With La, Al and Y, mean shifts from the blank were 0.37 V off, where predicting no shift gives 0.29, though the three came out in the measured order. From the stack with no layer, which wasn't the check's zero, they were 0.20 V off. The measured values were interpolated or scaled from other doses, and the other elements and quantities are unchecked at this one. No measured shift was compared for Be.", "limits": "There is no silicon channel, gate metal or fixed charge, and the layer was put at the interface by hand. The potentials have no explicit long-range electrostatics. PET-MAD's energies favour large dipoles more than r²SCAN's do, so it probably exaggerates differences between layers. The slab's free faces can set its gap. The melt's height is fixed by an assumed volume for each oxide, which the added thickness mostly repeats.", "note": "This is one small glass. Its step scatters from glass to glass by 0.6 to 1.2 V, depending on the layer, so only the mean of many is a prediction. A state's shares are as the DFT code divides it among the atoms, and another division would give other shares.", "zero_of_the_shifts": "The blank only adds HfO₂ to HfO₂, which should shift nothing, yet its vacuum step lies 0.41 ± 0.05 V from that of the stack with no layer, for an unknown cause. So the zero of these shifts is unsure by about that much, and those from the blank were mostly more negative than the measured ones. This layer's mean shift is negative from the blank and positive from the stack with no layer, so the calculation doesn't show which way it moves a threshold.", "threshold_shift_of_all_cells_V": {"mean": -0.054, "standard_error": 0.084, "cells": 128, "mean_from_the_stack_with_no_layer": 0.356}, "r2SCAN": {"vacuum_step_hafnia_less_silica_eV": -1.814, "slab_gap_eV": 4.176, "highest_filled_state_shares": {"O": 0.93, "Si": 0.04, "Hf": 0.0, "Be": 0.03}, "lowest_empty_state_shares": {"O": 0.4, "Si": 0.0, "Hf": 0.6, "Be": 0.0}, "threshold_shift_V": 0.784, "largest_force_left_eV_per_angstrom": 0.099, "dopants": {"Be": {"effective_coordination_number": 3.03, "oxygen_bond_angstrom": 1.562, "share_of_its_oxygens_on_Si": 0.32, "share_of_its_oxygens_on_Hf": 0.64}}, "Si_O_Si_bridges": 42, "oxygens_on_one_Si": 12, "O_O_bonds": 0}, "structure_from_the_learned_potentials": {"cell_angstrom": [10.5, 10.5, 28.0], "elements": "O Si O Si O O Si Si O Si O Si O O O O Si O O O O Si Si O O O Si O O O O O Si O O O O Si O O O O Si O O Si Si Si O O O Si O O Si O O O O O O Si Si O O O O O Si Si Si Si O Hf O O Hf O O O Hf Hf O O O Hf O Hf O Hf O O Hf O O O O Hf O O O O O Hf Hf O O Hf Hf O O Hf Hf O Hf O O Hf O O O O O O O O Hf O Hf O Hf O O O O O O Hf O O O Hf Hf Hf O Be Be Be Be Be O Be O Be O Be O Be O Be O O Be O O Be O O", "tags": "001110000111110001010111100110010101011101101011111100110110000000000011112222222112121111212222121111112121222222222121111222211122121211112111111111111111111111111111", "positions_angstrom": [[10.264, 2.8, 5.315], [2.263, 7.018, 6.86], [2.718, 4.267, 12.864], [7.583, 9.859, 12.028], [3.45, 8.138, 10.877], [3.798, 2.827, 8.104], [10.419, 5.594, 7.355], [8.931, 3.667, 5.824], [3.517, 6.931, 5.856], [3.54, 9.666, 11.429], [5.679, 1.832, 9.712], [4.363, 2.787, 9.631], [4.665, 5.907, 12.019], [4.115, 10.408, 10.111], [2.628, 7.058, 8.44], [5.298, 7.05, 7.68], [6.586, 6.3, 8.272], [6.835, 9.911, 13.512], [7.691, 7.498, 8.338], [9.06, 6.594, 10.498], [1.378, 5.684, 6.676], [1.356, 0.781, 12.767], [4.151, 9.356, 18.119], [9.201, 2.476, 9.881], [0.039, 0.339, 10.458], [4.754, 1.205, 6.163], [3.985, 2.627, 6.5], [6.65, 10.017, 10.714], [2.509, 1.793, 13.296], [5.816, 10.239, 8.134], [1.142, 0.468, 5.945], [2.072, 10.295, 11.72], [9.658, 3.0, 8.385], [4.917, 2.835, 12.849], [2.437, 2.69, 5.952], [0.319, 2.565, 18.675], [10.167, 6.987, 8.132], [5.75, 5.164, 11.017], [4.832, 4.232, 10.069], [8.512, 8.593, 12.138], [7.506, 3.908, 5.038], [0.988, 8.225, 10.265], [5.626, 0.21, 9.666], [3.308, 9.922, 7.255], [8.448, 0.82, 12.035], [5.055, 7.336, 6.093], [0.232, 9.499, 9.63], [9.03, 7.469, 9.191], [6.356, 6.09, 9.851], [0.128, 1.923, 12.316], [9.226, 9.067, 9.364], [3.08, 5.828, 12.289], [1.452, 8.335, 6.351], [1.031, 9.946, 8.352], [2.321, 7.34, 10.021], [3.224, 2.468, 10.796], [5.306, 8.948, 5.87], [2.221, 5.971, 10.913], [4.408, 9.868, 12.726], [5.923, 6.235, 5.228], [10.247, 4.506, 8.537], [1.723, 9.815, 6.93], [6.281, 4.722, 5.799], [6.855, 5.044, 7.288], [4.933, 3.802, 5.871], [8.547, 2.899, 7.207], [9.44, 5.187, 6.134], [0.447, 2.175, 7.8], [0.943, 2.064, 6.23], [4.836, 10.209, 6.828], [3.402, 2.794, 12.38], [9.631, 1.468, 11.069], [6.392, 5.839, 17.02], [9.27, 1.282, 14.252], [0.632, 6.429, 22.899], [0.627, 8.87, 22.961], [9.382, 2.482, 22.538], [2.378, 6.478, 20.94], [4.128, 6.427, 22.897], [2.379, 1.23, 20.956], [2.378, 7.724, 22.529], [3.961, 4.243, 17.315], [7.643, 2.358, 14.403], [9.378, 9.203, 21.147], [2.653, 6.17, 16.925], [5.881, 2.482, 22.538], [2.856, 8.53, 18.549], [5.807, 1.512, 18.823], [6.044, 0.468, 17.245], [2.218, 6.718, 18.791], [5.876, 6.482, 20.94], [2.002, 0.669, 17.151], [0.631, 5.065, 21.422], [2.379, 3.948, 21.141], [7.63, 8.87, 22.962], [0.63, 3.627, 22.957], [7.498, 2.62, 19.076], [9.379, 7.726, 22.531], [6.719, 4.988, 14.601], [3.955, 9.743, 16.526], [7.526, 0.009, 19.373], [3.863, 3.994, 15.282], [4.106, 2.665, 18.737], [9.477, 6.417, 18.796], [4.129, 10.317, 21.438], [2.179, 3.423, 17.41], [9.382, 6.478, 20.943], [0.266, 3.54, 16.676], [7.63, 10.318, 21.441], [5.881, 3.953, 21.143], [7.631, 1.185, 22.915], [2.38, 2.48, 22.539], [0.629, 10.317, 21.439], [9.383, 3.948, 21.139], [7.633, 5.064, 21.42], [0.633, 1.183, 22.915], [4.127, 8.869, 22.959], [9.233, 1.298, 18.767], [4.131, 1.183, 22.914], [8.906, 2.514, 17.052], [4.191, 5.602, 19.029], [5.84, 3.25, 16.871], [0.131, 2.305, 15.183], [5.88, 9.207, 21.151], [7.633, 3.627, 22.953], [5.88, 1.234, 20.956], [5.879, 7.725, 22.529], [7.944, 7.809, 18.707], [5.797, 3.038, 14.636], [0.371, 7.833, 18.436], [4.129, 5.064, 21.422], [2.378, 9.203, 21.148], [7.662, 5.262, 19.26], [9.38, 1.229, 20.958], [9.333, 9.976, 17.814], [7.628, 6.43, 22.893], [5.145, 1.02, 14.816], [2.157, 1.687, 18.743], [0.683, 5.403, 19.311], [2.616, 6.712, 13.565], [4.129, 3.626, 22.955], [7.615, 3.972, 17.572], [1.572, 6.885, 15.222], [6.138, 6.724, 18.801], [0.506, 10.418, 13.804], [5.36, 0.015, 13.658], [0.043, 9.206, 14.868], [8.072, 9.346, 18.473], [8.754, 7.067, 11.873], [7.453, 5.176, 13.196], [0.65, 0.058, 19.354], [5.063, 0.305, 16.135], [10.266, 7.57, 14.674], [6.803, 6.256, 15.513], [1.207, 4.823, 15.198], [0.163, 9.406, 18.395], [1.473, 8.903, 15.725], [8.861, 7.057, 14.319], [4.166, 0.088, 19.222], [2.512, 4.236, 14.549], [9.383, 5.112, 17.187], [5.428, 8.419, 18.264], [2.374, 9.969, 16.326], [6.888, 4.568, 11.932], [8.617, 6.162, 13.128], [7.724, 9.096, 14.658], [7.561, 7.588, 15.087], [8.978, 9.938, 15.017]]}, "structure_after_r2SCAN": {"cell_angstrom": [10.5, 10.5, 28.0], "elements": "O Si O Si O O Si Si O Si O Si O O O O Si O O O O Si Si O O O Si O O O O O Si O O O O Si O O O O Si O O Si Si Si O O O Si O O Si O O O O O O Si Si O O O O O Si Si Si Si O Hf O O Hf O O O Hf Hf O O O Hf O Hf O Hf O O Hf O O O O Hf O O O O O Hf Hf O O Hf Hf O O Hf Hf O Hf O O Hf O O O O O O O O Hf O Hf O Hf O O O O O O Hf O O O Hf Hf Hf O Be Be Be Be Be O Be O Be O Be O Be O Be O O Be O O Be O O", "tags": "001110000111110001010111100110010101011101101011111100110110000000000011112222222112121111212222121111112121222222222121111222211122121211112111111111111111111111111111", "positions_angstrom": [[10.264, 2.8, 5.315], [2.263, 7.018, 6.86], [2.723, 4.374, 12.8], [7.642, 9.913, 12.002], [3.46, 8.18, 10.85], [3.798, 2.827, 8.104], [10.419, 5.594, 7.355], [8.931, 3.667, 5.824], [3.517, 6.931, 5.856], [3.565, 9.696, 11.43], [5.706, 1.863, 9.691], [4.383, 2.813, 9.617], [4.725, 5.957, 11.986], [4.163, 10.452, 10.138], [2.628, 7.058, 8.44], [5.298, 7.05, 7.68], [6.586, 6.3, 8.272], [6.864, 9.993, 13.461], [7.691, 7.498, 8.338], [9.079, 6.624, 10.498], [1.378, 5.684, 6.676], [1.385, 0.89, 12.693], [4.111, 9.697, 17.973], [9.176, 2.474, 9.855], [0.054, 0.347, 10.462], [4.754, 1.205, 6.163], [3.985, 2.627, 6.5], [6.716, 10.07, 10.687], [2.536, 1.881, 13.255], [5.816, 10.239, 8.134], [1.142, 0.468, 5.945], [2.109, 10.35, 11.708], [9.658, 3.0, 8.385], [4.917, 2.97, 12.749], [2.437, 2.69, 5.952], [0.323, 2.917, 18.464], [10.167, 6.987, 8.132], [5.808, 5.166, 11.027], [4.883, 4.241, 10.078], [8.562, 8.642, 12.143], [7.506, 3.908, 5.038], [0.989, 8.244, 10.28], [5.662, 0.244, 9.655], [3.308, 9.922, 7.255], [8.513, 0.864, 12.028], [5.055, 7.336, 6.093], [0.233, 9.509, 9.628], [9.033, 7.479, 9.18], [6.409, 6.078, 9.852], [0.193, 2.043, 12.212], [9.23, 9.079, 9.351], [3.138, 5.914, 12.216], [1.452, 8.335, 6.351], [1.031, 9.946, 8.352], [2.327, 7.379, 10.001], [3.211, 2.521, 10.754], [5.306, 8.948, 5.87], [2.26, 5.998, 10.858], [4.422, 9.856, 12.741], [5.923, 6.235, 5.228], [10.247, 4.506, 8.537], [1.723, 9.815, 6.93], [6.281, 4.722, 5.799], [6.855, 5.044, 7.288], [4.933, 3.802, 5.871], [8.547, 2.899, 7.207], [9.44, 5.187, 6.134], [0.447, 2.175, 7.8], [0.943, 2.064, 6.23], [4.836, 10.209, 6.828], [3.392, 2.895, 12.325], [9.668, 1.506, 11.039], [6.199, 6.086, 16.868], [9.304, 1.442, 14.208], [0.616, 6.847, 22.701], [0.61, 9.289, 22.762], [9.365, 2.901, 22.34], [2.361, 6.896, 20.742], [4.111, 6.846, 22.699], [2.362, 1.648, 20.758], [2.361, 8.142, 22.331], [4.003, 4.569, 17.173], [7.664, 2.492, 14.226], [9.362, 9.621, 20.949], [2.708, 6.493, 16.764], [5.864, 2.901, 22.34], [2.804, 8.9, 18.41], [5.828, 1.877, 18.595], [6.068, 0.724, 17.087], [2.208, 7.069, 18.613], [5.859, 6.9, 20.742], [2.043, 1.004, 16.944], [0.614, 5.483, 21.224], [2.362, 4.366, 20.943], [7.613, 9.289, 22.764], [0.613, 4.045, 22.759], [7.519, 2.991, 18.898], [9.362, 8.145, 22.333], [6.873, 5.083, 14.633], [3.956, 10.009, 16.365], [7.516, 0.384, 19.181], [3.924, 4.234, 15.154], [4.11, 3.03, 18.598], [9.456, 6.791, 18.584], [4.112, 10.735, 21.24], [2.199, 3.775, 17.242], [9.365, 6.896, 20.745], [0.273, 3.855, 16.496], [7.614, 10.737, 21.243], [5.864, 4.371, 20.945], [7.614, 1.603, 22.717], [2.363, 2.898, 22.34], [0.612, 10.735, 21.241], [9.366, 4.367, 20.941], [7.616, 5.483, 21.222], [0.616, 1.602, 22.717], [4.11, 9.287, 22.761], [9.233, 1.663, 18.578], [4.114, 1.601, 22.716], [8.887, 2.839, 16.848], [4.161, 5.957, 18.905], [5.855, 3.434, 16.766], [0.161, 2.551, 15.056], [5.864, 9.625, 20.953], [7.616, 4.046, 22.755], [5.863, 1.652, 20.758], [5.862, 8.143, 22.331], [7.903, 8.17, 18.461], [5.832, 3.176, 14.509], [0.35, 8.194, 18.251], [4.112, 5.482, 21.224], [2.361, 9.621, 20.95], [7.651, 5.636, 19.054], [9.363, 1.648, 20.759], [9.324, 10.333, 17.646], [7.611, 6.848, 22.695], [5.192, 1.182, 14.655], [2.179, 2.035, 18.536], [0.66, 5.779, 19.115], [2.708, 6.868, 13.45], [4.112, 4.044, 22.756], [7.611, 4.304, 17.368], [1.642, 7.138, 15.072], [6.105, 7.07, 18.626], [0.49, 10.574, 13.723], [5.399, 0.088, 13.581], [0.054, 9.384, 14.782], [8.035, 9.715, 18.26], [8.822, 7.122, 11.867], [7.585, 5.222, 13.204], [0.646, 0.431, 19.156], [5.096, 0.509, 15.984], [10.299, 7.762, 14.58], [6.794, 6.433, 15.411], [1.257, 5.09, 15.061], [0.153, 9.763, 18.213], [1.502, 9.149, 15.607], [8.914, 7.183, 14.268], [4.139, 0.473, 19.019], [2.56, 4.459, 14.454], [9.375, 5.452, 16.993], [5.38, 8.767, 18.164], [2.383, 10.26, 16.16], [6.934, 4.6, 11.987], [8.726, 6.217, 13.12], [7.767, 9.228, 14.6], [7.597, 7.719, 15.002], [8.999, 10.09, 14.971]]}, "run_times": ["melt and quench of 2 cells with the learned potential PET-MAD, 64 runs (168 atoms): 2,757 to 4,748 s each on 4 vCPUs (AMD EPYC, Intel Xeon).", "r²SCAN relaxation, 128 runs (168 atoms): 110 to 756 s each on 16 vCPUs (AMD EPYC, Intel Xeon).", "HSE06 single point, 4 runs (168 atoms): 396 to 638 s each on 16 vCPUs (AMD EPYC, Intel Xeon)."]}